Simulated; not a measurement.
{"formula": "NbS3", "space_group": "P-1", "property": "one free layer's structure and bands, and the energy to peel it off the crystal", "method": {"name": "r²SCAN+rVV10, with HSE06 for the gap that is marked so", "program": "dft", "known_error": "In our tests its exfoliation energies lay within the wide scatter of measurements for three crystals and 35% under the one measurement for a fourth, the gaps of 11 monolayers were on average a fifth narrower than tunnelling spectra give on a substrate (which itself narrows them), and the ionisation energies of three dichalcogenides were within 0.15 eV of the usual values on a substrate, so that with the narrow gaps their affinities came out 0.4 to 0.6 eV too large, while wide-gap BN's ionisation energy was 1.5 eV too small. Those tests were all without HSE06."}, "notes": ["X lies along the layer's a, and Y along its b.", "Here k is in the reciprocal vectors of the layer's cell.", "The layer's values leave out spin–orbit coupling.", "The shortest contact between the crystal's layers is S–S.", "The layer was relaxed with about 14 Å of vacuum between its images, keeping its symmetry, and wasn't tested for distortions or unstable vibrations. Its cell is converged to about 0.3% by its stress, with any steps made between relaxations in fixed cells.", "The space group and the ground state are the bulk crystal's, as are the sizes of the errors in the later notes, though their warnings about the method hold for the layer too."], "caution": "Some of these results are doubtful; see the notes after them.", "values": {"exfoliation_energy_meV_per_Å2": 20.6, "exfoliation_energy_meV_per_atom": 44, "layer_band_gap_eV": 0.64, "layer_gap_is_direct": false, "layer_least_direct_gap_eV": 0.95, "layer_valence_top_at": "a point near k = (0.31, 0.5)", "layer_conduction_bottom_at": "a point 0.9 of the way from Γ to X", "layer_band_gap_hse06_eV": 1.27, "layer_ionisation_energy_eV": 5.11, "layer_electron_affinity_eV": 4.47, "layer_magnetic_order": "none", "layer_thickness_between_outermost_nuclei_Å": 6.22, "layer_strain_when_freed_percent": {"least": -0.2, "greatest": 0.2}, "layer_spacing_in_the_crystal_Å": 9.11, "shortest_contact_between_layers_Å": 3.55}, "structure": {"free_layer": {"layer_group_in_its_standard_setting": "p2_1/m11", "cell": {"a": 5.006, "b": 6.738, "gamma": 90.0}, "columns": ["element", "x", "y", "height_Å"], "atoms": [["Nb", 0.75, 0.5976, -1.413], ["Nb", 0.75, 0.1497, -1.338], ["Nb", 0.25, 0.8503, 1.338], ["Nb", 0.25, 0.4024, 1.413], ["S", 0.5489, 0.369, -3.109], ["S", 0.9511, 0.369, -3.109], ["S", 0.5491, 0.8768, -2.859], ["S", 0.9509, 0.8768, -2.859], ["S", 0.25, 0.6148, -0.577], ["S", 0.25, 0.1337, -0.404], ["S", 0.75, 0.8663, 0.404], ["S", 0.75, 0.3852, 0.577], ["S", 0.0491, 0.1232, 2.859], ["S", 0.4509, 0.1232, 2.859], ["S", 0.0489, 0.631, 3.109], ["S", 0.4511, 0.631, 3.109]], "relaxed_in": "r²SCAN+rVV10"}, "bulk_crystal": {"cell": {"a": 4.995, "b": 6.754, "c": 9.184, "alpha": 90.07, "beta": 97.19, "gamma": 90.02}, "sites": [["Nb", "2i", 0.2137, 0.0973, 0.3447], ["Nb", "2i", 0.2167, 0.6492, 0.3537], ["S", "2i", 0.0244, 0.6229, 0.8126], ["S", "2i", 0.0352, 0.133, 0.837], ["S", "2i", 0.26, 0.3661, 0.544], ["S", "2i", 0.2651, 0.8856, 0.5633], ["S", "2i", 0.3662, 0.8678, 0.1564], ["S", "2i", 0.3779, 0.3764, 0.1857]], "relaxed_in": "r²SCAN+rVV10", "starting_structure": "a calculated one from the Materials Project"}}, "ground_state": {"method": "r²SCAN+rVV10", "program": "dft", "energy_above_hull_meV_per_atom": 21, "magnetic_order": "none"}, "notes_on_the_results": {"notes": ["Where the edges lie is less sure than the gap, since other valleys may come close.", "In HSE06, by the DFT code, at the same positions and without spin–orbit coupling, the layer's gap is 1.27 eV, indirect by 0.32 eV. The crystal's gap in HSE06 is 1.09 eV.", "The remaining notes are on the crystal's structure and ground state.", "The crystal lies 21 meV per atom above another structure of this formula, one from the Materials Project in space group P2_1/m.", "In r²SCAN+rVV10, a gap as narrow as this crystal's is often half the real one, or less."]}, "run_times": {"this_property": ["r²SCAN+rVV10 single point, 9 runs (16 atoms): from 9 s to 20 s (both of those: 140 k-points) on 16 vCPUs, summing to 1.7 min.", "r²SCAN+rVV10 single point (16 atoms, 30 k-points, cell with vacuum): 42 s on 4 vCPUs (AMD EPYC).", "r²SCAN+rVV10 relaxation in a fixed cell, 5 runs (16 atoms, 35 k-points, cell with vacuum): from 42 s (4 steps) to 1.9 min (5 steps) on 16 vCPUs (AMD EPYC), summing to 5.8 min.", "r²SCAN+rVV10 single point with band energies, 3 runs (16 atoms, 30 k-points, cell with vacuum): from 17 s (bands at 67 k-points) to 43 s (bands at 63 k-points) on 16 vCPUs (AMD EPYC), summing to 88 s.", "HSE06 single point with band energies, 2 runs (16 atoms, bands at 5 k-points): 2.8 min (64 k-points) and 3.0 min (18 k-points) on 32 vCPUs (Intel Xeon).", "Together these used 5.5 vCPU-hours."]}}